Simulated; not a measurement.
{"formula": "C8H12O4", "space_group": "P-1", "property": "vacancy", "of": {"defect": "O vacancy", "site": ["O", "2i", 0.4855, 0.7766, 0.253], "charge": 0}, "method": {"name": "r²SCAN+rVV10 supercell, relaxed in a fixed cell", "program": "dft", "known_error": "In 25 pure metals the vacancy's energy was 0.3 eV from the measured one on average and up to 1.1 eV off, and O's in twelve oxides 0.8 eV and up to 1.9; no alloy or metallic compound was checked, and of magnetic compounds only two oxides, whose O vacancies were 0.3 and 0.9 eV too high."}, "notes": ["It is in a supercell of 120 atoms that repeats every 9.7 Å.", "In the compound the chemical potential of O is at most its element's, and wherever it is lower, the vacancy costs less by as much.", "Only the neutral defect was calculated, though in a crystal with a gap a charged one may cost less.", "An element's sites are numbered in the order in which the structure lists them.", "The remaining notes are on the crystal's structure and ground state.", "In a crystal of molecules, the gap in r²SCAN+rVV10 was typically 35 to 45% narrower than by G₀W₀ in our tests."], "caution": "The crystal's structure or ground state is in some doubt; see the notes after the results.", "structure": {"cell": {"a": 5.651, "b": 5.908, "c": 6.175, "alpha": 92.59, "beta": 111.23, "gamma": 100.25}, "sites": [["C", "2i", 0.0915, 0.2331, 0.4637], ["C", "2i", 0.1654, 0.2293, 0.8833], ["C", "2i", 0.1913, 0.8759, 0.654], ["C", "2i", 0.2453, 0.1421, 0.6877], ["H", "2i", 0.041, 0.8312, 0.1538], ["H", "2i", 0.2088, 0.4182, 0.9104], ["H", "2i", 0.2701, 0.8109, 0.8227], ["H", "2i", 0.2766, 0.165, 0.0438], ["H", "2i", 0.2903, 0.8237, 0.5426], ["H", "2i", 0.4615, 0.6336, 0.322], ["O", "2i", 0.1973, 0.3938, 0.3921], ["O", "2i", 0.4855, 0.7766, 0.253]], "relaxed_in": "r²SCAN+rVV10", "starting_structure": "a measured one from the Crystallography Open Database"}, "values": {"formation_energy_with_its_atom_put_in_its_element_eV": 2.08, "the_same_with_no_atom_moved_eV": 5.55, "element_as": "O₂ molecules", "change_of_net_moment_muB": 0.0}, "ground_state": {"method": "r²SCAN+rVV10", "program": "dft", "energy_above_hull_meV_per_atom": 175, "magnetic_order": "none"}, "notes_on_the_results": {"notes": ["Of the sites that DFT relaxed, the cheapest is O2.", "Relaxing moves the nearest atom, H, by 0.64 Å inwards. The distances that shorten by 0.4 Å or more, to under 3.6 Å, are 1 C–H from 1.95 to 1.10 Å, 1 C–H from 2.85 to 2.16 Å, 1 C–H from 3.16 to 2.17 Å, 1 C–H from 4.35 to 3.46 Å, 1 H–H from 3.20 to 2.40 Å, 1 H–H from 3.28 to 2.51 Å and 4 more, which may include new bonds.", "The crystal's gap in r²SCAN+rVV10 is 3.65 eV, and the vacancy leaves no level deep in it, and no free electrons or holes. Its filled levels lie in the valence band or near it, so any electrons that it frees lie that low, which doesn't rule out a deep donor.", "A learned potential (PET-OMat) gave DFT its first guess, and found no other low minimum by pushing the atoms around this vacancy. From the undistorted crystal, DFT reached the same energy. A further site was relaxed only with that potential, which puts O1 higher, though it can misrank them.", "The remaining notes are on the crystal's structure and ground state.", "Its volume ends 8% smaller than in the measured structure from which it began. The calculation leaves out thermal and zero-point expansion.", "Another structure of this formula, in space group P2_1/c, made of separate C₄H₆O₂ molecules, lies 16 meV per atom below the crystal."]}, "run_times": {"this_property": ["The learned potential PET-OMat, relaxations of a supercell with a vacancy (119 atoms, 2 defect positions): 7.6 min on 16 vCPUs (AMD EPYC).", "r²SCAN+rVV10 relaxation in a fixed cell, 3 runs (8 k-points): from 33 s (120 atoms, 5 steps) to 56 s (119 atoms, 7 steps) on 16 vCPUs (Intel Xeon), summing to 2.4 min.", "r²SCAN+rVV10 single point, 7 runs: from 5 s (24 atoms, 90 k-points) to 37 s (119 atoms, 8 k-points, spin-polarised) on 16 vCPUs (Intel Xeon), summing to 2.7 min.", "r²SCAN+rVV10 single point (24 atoms, 40 k-points): 6 s on 4 vCPUs (Intel Xeon).", "Together these used 3.4 vCPU-hours.", "Its runs, timed or not, include those on the perfect crystal, but not any shared ones behind its element's energy."]}}